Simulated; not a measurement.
{"material": "amorphous Si₅₉Al₃₁Ca₁₀ oxide", "nominal_atomic_percent": {"Al": 11.29, "Ca": 3.64, "O": 63.57, "Si": 21.49}, "how_its_cells_were_made": "The learned potential PET-MAD-S 1.6 cooled 6 melts of about 101 atoms (starting temperature 3900 to 4400 K) at 85 to 97 K/ps, with its pressure corrected to DFT's, to 45% of their starting temperature, and then to 300 K in a few ps. VASP, in r²SCAN+rVV10 without spin, then relaxed each glass's atoms and volume at 0 K. Springs kept the hot anions from pairing. So fast a quench leaves more disorder than a real glass has, and the composition may really crystallise or unmix.", "cell": "Number 3 of 6. One cell's values scatter about the glass's.", "atoms_in_the_cell": {"Al": 10, "Ca": 4, "O": 61, "Si": 21}, "structure": {"method": "A learned potential's quench, last relaxed in r²SCAN+rVV10 by our DFT code.", "cubic_cell_side_angstrom": 11.118, "positions_angstrom": {"Al": [[6.55, 9.07, 10.59], [0.23, 0.96, 10.7], [10.98, 3.09, 7.66], [8.4, 3.82, 0.14], [10.64, 6.52, 0.01], [8.39, 7.68, 1.43], [7.9, 6.21, 10.17], [2.97, 5.94, 5.35], [0.51, 5.86, 3.09], [4.45, 11.11, 3.09]], "Ca": [[7.01, 6.01, 6.85], [4.27, 7.61, 8.21], [9.94, 9.35, 9.49], [9.28, 8.68, 4.95]], "O": [[0.01, 6.55, 9.46], [3.06, 6.44, 0.11], [9.76, 7.98, 0.37], [10.82, 6.85, 6.88], [8.22, 1.06, 5.42], [8.62, 6.51, 8.59], [7.22, 7.51, 0.01], [6.33, 8.0, 7.4], [8.28, 2.61, 10.08], [6.4, 9.92, 0.96], [10.44, 10.96, 5.0], [5.91, 10.38, 3.51], [0.87, 10.92, 9.46], [9.01, 4.43, 4.07], [8.94, 8.99, 7.14], [11.07, 4.15, 2.47], [4.54, 5.54, 2.09], [3.34, 10.36, 2.08], [3.69, 2.19, 7.46], [0.79, 6.6, 1.37], [8.17, 6.19, 2.29], [10.02, 4.53, 7.84], [3.19, 10.05, 8.31], [1.65, 2.17, 2.8], [0.94, 8.8, 8.06], [6.79, 10.45, 6.85], [10.25, 6.75, 3.68], [6.96, 4.76, 10.65], [5.54, 5.83, 8.85], [6.24, 1.85, 6.87], [10.48, 2.24, 6.23], [4.0, 1.47, 3.77], [5.68, 3.19, 8.93], [5.6, 7.94, 2.55], [2.01, 8.84, 0.36], [1.26, 11.09, 6.85], [2.19, 2.56, 5.34], [3.57, 4.61, 6.31], [1.88, 0.08, 4.37], [4.38, 6.65, 4.55], [9.94, 2.01, 3.64], [9.64, 0.33, 10.47], [4.4, 4.25, 10.85], [4.96, 9.16, 9.83], [8.46, 0.92, 8.07], [8.02, 6.72, 5.01], [5.15, 0.61, 8.98], [1.73, 5.64, 4.21], [2.43, 7.16, 6.6], [9.31, 5.35, 11.01], [0.45, 2.56, 0.39], [0.71, 8.89, 5.45], [1.01, 0.07, 0.92], [8.05, 8.88, 2.7], [2.98, 7.57, 2.49], [7.61, 9.48, 9.27], [2.33, 4.22, 1.35], [10.66, 2.06, 9.05], [1.51, 3.59, 7.65], [8.65, 3.21, 1.71], [3.33, 11.07, 10.75]], "Si": [[9.16, 1.48, 9.42], [9.58, 3.41, 2.96], [5.57, 4.53, 9.78], [9.78, 1.37, 5.13], [4.43, 6.93, 2.98], [6.49, 9.32, 2.46], [0.97, 7.84, 6.73], [7.45, 0.79, 6.81], [2.22, 7.44, 1.08], [10.19, 6.06, 8.21], [1.58, 10.3, 8.22], [3.61, 5.07, 0.85], [2.74, 3.29, 6.7], [0.84, 10.55, 5.39], [4.2, 10.55, 9.51], [2.44, 1.63, 4.09], [7.43, 9.16, 7.65], [2.37, 10.41, 0.8], [1.14, 3.17, 1.67], [5.15, 1.96, 8.06], [8.76, 6.03, 3.78]]}}, "density": {"method": "The volume that VASP's r²SCAN+rVV10 gave after the learned potential's quench.", "known_error": "It was 4% from the measured density (root mean square) in 45 oxide glasses and dense films.", "g_per_cm3": 2.41}, "thermal_conductivity": {"method": "Calculated by the harmonic theory of Allen and Feldman, in r²SCAN+rVV10 without spin, by our plane-wave PAW DFT code. That relaxed the cell's atoms again at its volume, to 0.003 eV/Å, and found its force constants by perturbation theory, at 500 eV and Γ. They were interpolated to 4×4×4 wavevectors, with the long-ranged forces of the Born charges. A mode's diffusivity sums its couplings to the others by the heat flux, and we gave that sum's delta function a Gaussian's standard deviation of 1.5 meV, which is four spacings of the lower half of the modes. The modes have Bose–Einstein statistics, and the structure is frozen at every temperature. Anharmonicity, the long free paths of sound waves, any electrons' heat and a film's interfaces are left out.", "known_error": "It usually reads low, and it failed its check on films. For about 55 bulk oxide glasses at room temperature, it gave a median 0.8 of the measured value, and 0.65 to 1.1 for eight in ten. About a quarter of those were measured as diffusivities, which we multiplied by our own heat capacities. For 19 oxide and nitride films the median was 0.8 too, but that range was 0.5 to 1.6, and it predicted the changes between one laboratory's films no better than assuming none. In–Zn and In–Ga–Zn oxides read 0.45 to 0.75, and no oxide of Hf or Zr could be checked. Other temperatures are nearly unchecked, and the cold values can be much lower still, as Si₃N₄'s was at 100 K.", "at_300_k_w_per_m_k": 0.842, "along_x_y_and_z_at_300_k_w_per_m_k": [0.822, 0.902, 0.803], "by_temperature_w_per_m_k": {"100 K": 0.413, "150 K": 0.579, "200 K": 0.695, "250 K": 0.779, "300 K": 0.842, "400 K": 0.928, "500 K": 0.98, "600 K": 1.01}}, "dielectric_response": {"method": "Perturbation theory in r²SCAN+rVV10 by our DFT code, on a shifted 2×2×2 mesh, with the ions' part from the harmonic modes at Γ. One soft mode can dominate that part in a cell.", "known_error": "These weren't themselves checked against measurements. In 356 oxide cells both constants were a median 2% above those of a method in VASP, whose static constant erred by about 25% against measured oxides. That one was 1.6 to 1.8 times too high for five of nine films with much La or Zr, and only 0.4 to 0.6 of the four highest measured constants, those of Nb₂O₅, SrTa₂O₆, LaLuO₃ and a bismuth borate.", "electronic_dielectric_constant": 2.31, "static_dielectric_constant": 5.5, "mean_born_charges_e": {"Al": 2.6, "Ca": 2.33, "O": -1.65, "Si": 3.11}}, "run_times": ["r²SCAN+rVV10 relaxation, perturbation theory with a field and Allen–Feldman sums in our DFT code (96 atoms): 357 s on 16 vCPUs (AMD EPYC)."]}